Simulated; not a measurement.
{"formula": "KLaMgBr6", "space_group": "P-31c", "property": "band gap", "method": {"name": "HSE06, without phonons or spin–orbit coupling, but for the values that name the coupling", "program": "dft"}, "notes": ["HSE06's band edges were sought on its k-mesh, at points where the ground state's bands lie at or near their edges, and where its own levels pointed to a narrower gap. So a place that symmetry doesn't fix is usually taken from those bands, and is only rough.", "The change that spin–orbit coupling makes to the gap is from HSE06 made self-consistent with it.", "Coordinates of k are in the reciprocal axes of the conventional cell."], "structure": {"cell": {"a": 7.294, "c": 13.582}, "sites": [["K", "2b", 0, 0, 0], ["La", "2c", "1/3", "2/3", 0.25], ["Mg", "2d", "2/3", "1/3", 0.25], ["Br", "12i", 0.0272, 0.3798, 0.6331]], "relaxed_in": "r²SCAN+rVV10", "starting_structure": "a calculated one from the Alexandria database"}, "values": {"band_gap_eV": 5.41, "gap_type": "indirect, but nearly direct", "valence_top_at": "near k = (0.24, 0, 0)", "conduction_bottom_at": "Γ", "least_direct_gap_eV": 5.42, "least_direct_gap_at": "Γ", "band_gap_with_spin_orbit_eV": 5.3, "gap_type_with_spin_orbit": "direct", "valence_top_with_spin_orbit_at": "Γ", "least_direct_gap_with_spin_orbit_eV": 5.3}, "ground_state": {"method": "r²SCAN+rVV10", "program": "dft", "energy_above_hull_meV_per_atom": 68, "band_gap_eV": 4.44, "magnetic_order": "none"}, "notes_on_the_results": {"notes": ["At their nearest, the two edges' k-points lie 0.24 Å⁻¹ apart."], "on_the_method": {"known_error": "In our tests on ten ionic halides to which it gave 4 to 6 eV, HSE06 was 1.1 to 2.6 eV narrower than the measured band gap."}}, "run_times": {"this_property": ["HSE06 single point with band energies (18 atoms, 12 k-points, bands at 3 k-points): 16 s on 16 vCPUs (AMD EPYC).", "r²SCAN+SOC single point with band energies (18 atoms, 12 k-points, with a search for the band edges over many further k-points): 22 s on 16 vCPUs (Intel Xeon).", "HSE06+SOC single point with band energies (18 atoms, 12 k-points, bands at 1 k-point): 45 s on 32 vCPUs (AMD EPYC).", "r²SCAN single point, 2 runs (18 atoms): 16 s (75 k-points) and 22 s (32 k-points) on 4 vCPUs (Intel Xeon).", "r²SCAN single point with band energies, 3 runs (18 atoms, 32 k-points): from 5 s (bands at 29 k-points) to 9 s (bands at 23 k-points) on 16 vCPUs, summing to 19 s.", "Together these used 42 vCPU-minutes."]}}